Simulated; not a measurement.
{"formula": "CdS", "space_group": "P6_3mc", "property": "point defect", "of": {"defect": "interstitial H"}, "method": {"name": "r²SCAN+rVV10 supercell at one k-point, searched from several starting structures in PBEsol, corrected for its size, and set against HSE06's band edges, with the energies of the states that are stable or nearly so from a larger supercell of 96 atoms", "program": "VASP 6.6.1, with our DFT code for the band edges and the permittivity, and pydefect 0.10.1 for the correction", "known_error": "Hydrogen's levels were 0.07 eV from measured ones on average in eight semiconductors; formation energies were 0.5 eV off for Schottky and Frenkel pairs, nearly all in halides, and a like calculation of neutral oxygen vacancies was 0.8 eV off; those tests had no larger supercell."}, "notes": ["Charges from +1 to −1 were calculated, in a supercell of 48 atoms whose images lie 10.7 Å apart. There, at one mean-value k-point, away from Γ, VASP relaxed eleven defect structures with PBEsol, and then, with r²SCAN+rVV10, the best at each charge that the defect held. A relaxation stops, often at its first step in the second functional, once it is predicted to gain under 4 meV more in the first or 8 meV in the second, and that gain is counted. One that runs out of steps may have up to 50 meV left. The size correction (after Kumagai and Oba) uses a static permittivity of 8.5 to 9.1 by axis.", "H₂ is taken as no richer than at 1000 K and 1 bar, and all else is at 0 K. Steam and hydrogen's other gaseous compounds are counted only as solids at 0 K, so in a crystal that hydrogen reduces easily the true formation energy is higher.", "Only the nearest neighbours are listed, so longer bonds may be left out.", "The remaining notes are on the crystal's structure and ground state.", "The gap in r²SCAN+rVV10 is typically 20 to 30% too narrow, by our tests."], "structure": {"cell": {"a": 4.145, "c": 6.733}, "sites": [["Cd", "2b", "1/3", "2/3", 0], ["S", "2b", "1/3", "2/3", 0.377]], "relaxed_in": "r²SCAN+rVV10", "starting_structure": "a measured one from the Crystallography Open Database"}, "values": {"host_band_gap_eV": 2.23, "stable_charges": [1, -1], "transition_levels": [{"charges": "+1/-1", "above_valence_band_eV": 1.96, "below_conduction_band_eV": 0.27}], "formation_energy_with_fermi_level_at_valence_band_top_eV": {"+1": 0.23, "-1": 4.15}, "formation_energy_with_fermi_level_in_mid_gap_eV": 1.34, "growth_for_these_energies": {"favours_the_defect": "most", "chemical_potentials_from_elements_at_0_K_eV": {"H": -0.71}, "in_equilibrium_with": ["H₂ gas at 1000 K and 1 bar"]}}, "ground_state": {"method": "r²SCAN+rVV10", "program": "our DFT code", "energy_above_hull_meV_per_atom": 0, "magnetic_order": "none"}, "notes_on_the_results": {"notes": ["Aligned by the mean electrostatic potential, HSE06's valence-band top lies 0.37 eV below r²SCAN+rVV10's, and its conduction-band bottom 0.26 eV above r²SCAN+rVV10's, whose gap is 1.60 eV with the supercell's settings. Unless it is said below, a deep level stays put while those edges move, so its depth changes by that edge's shift.", "With r²SCAN+rVV10, VASP also relaxed the states that are stable or nearly so in a larger supercell, of 96 atoms whose images lie 13.5 Å apart, and corrected them likewise. That changed their energies by +0.03 eV at +1, −0.01 eV at 0 and +0.02 eV at −1. The results include those changes, while the structures and any other state's energy are the first cell's. Counting from the valence-band top, the first cell alone gave (+1/−1) at 1.96 eV.", "The level (+1/−1) takes more than one electron at once (negative U), and there the charge 0 lies 0.24 eV higher by a hydrogen-like estimate.", "At a charge of +1, it has 1 S at 1.32 Å. At a charge of −1, it has 3 Cd at 2.05 to 2.21 Å."]}, "run_times": {"this_property": ["Our DFT code, r²SCAN single point, 2 runs (4 atoms): 6 s (144 k-points) and 8 s (486 k-points) on 4 vCPUs (AMD EPYC).", "Our DFT code, r²SCAN single point with band energies, 3 runs (4 atoms): from 5 s (144 k-points, bands at 3 k-points) to 6 s (245 k-points, bands at 4 k-points) on 4 vCPUs (AMD EPYC), summing to 17 s.", "Our DFT code, HSE06 single point (4 atoms, 144 k-points): 10 s on 16 vCPUs (AMD EPYC).", "Our DFT code, r²SCAN DFPT Γ-point phonons, permittivity and Born charges with their ground state (4 atoms, 196 k-points, 600-point k-mesh for the density and further k-points of its own for the field's response): 61 s on 4 vCPUs (AMD EPYC).", "pydefect, finite-size charge corrections, 13 runs: 2 to 3 s each on 4 vCPUs (Intel Xeon), summing to 28 s.", "Its runs, timed or not, include those on the perfect crystal, and any on an element, but not those behind its hull of competing phases."]}}